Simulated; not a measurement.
{"subject": "Diffusion of one Y adatom on Nb(100)", "series": ["Adatoms on Nb(100), in which the adatom changes", "Y adatoms on metals' bcc (100) faces, in which the substrate's metal changes"], "substrate": "The cell has Nb₉₆ and one adatom, in 13.17 × 13.17 Å at 90°, and is 23.7 Å high. It was cut from the bcc crystal (a = 3.294 Å in r²SCAN+rVV10), and its lowest 32 atoms are held. The clean slab was relaxed in each semilocal method, also from one random shake, which found nothing lower by over 0.02 eV. No other reconstruction was tried, whatever the real face does.", "method": {"r²SCAN+rVV10": "Plane-wave PAW in the DFT code, with a cutoff of 450 eV (the middle of a smooth one), 3 × 3 k-points centred on Γ, Gaussian smearing of 0.15 eV extrapolated to zero, and a dipole correction. Spin is collinear, with a free moment. Each site and saddle is converged to 0.03 eV/Å on DFT's own forces, and each saddle's DFT curvature along its path is negative or nearly zero, unless a doubt says otherwise. Forces had an SCF tolerance of 1e-6 eV an atom, which is looser than the default. Each energy had the default, and the program's search for lower electronic states.", "PBEsol": "Converged in the same way at its own lattice constant (-0.7%), with a cutoff of 420 eV. Its points began at r²SCAN+rVV10's, and it had no search of its own for other sites or paths.", "RPBE": "Converged in the same way at its own lattice constant (+1.1%), with a cutoff of 420 eV. Its points began at r²SCAN+rVV10's, and it had no search of its own for other sites or paths.", "search": "The learned potential PET-MAD-S v1.6.0 and then PET-OMAD-S v1.0.0, corrected to this case's 20 r²SCAN+rVV10 points, proposed the structures. From 5 unlike places it found 2 sites and traced 1 path between sites, and 3 exchanges with one surface atom, of which DFT followed the lowest if it came within about 0.6 eV of the hops. Every energy here is DFT's, but which sites a saddle joins, and the stability of each point in other directions, rest on that corrected potential. An exchange that DFT didn't follow can still end far below the adatom's lowest site.", "left_out": "The energies have no zero-point or thermal part, and no spin–orbit coupling. The cell is neutral, and the surface has no defects but those named."}, "known_errors": ["Against 87 measured barriers on flat faces, mostly of metals, r²SCAN+rVV10's median error is 26% (0.08 eV), more often too high than too low, which misses our mark of 20%. Between cases that share an adatom or a substrate and differ by over 0.1 eV, it has the right order in 169 of 186 pairs, with a mean error of 47% of the mean difference. The measurements have errors too, and those of different laboratories sometimes differ severalfold. On the 67 that all three have, the median errors are 25% in r²SCAN+rVV10, 26% in PBEsol and 19% in RPBE.", "Against 26 measured adsorption energies of metal atoms, nearly all on metals, r²SCAN+rVV10's median error is 26% (0.53 eV; always guessing the measured median gives 15%), and it binds too strongly in 21. That misses our mark of 10%.", "A harder search from other starts, begun on another potential, was made for 24 random cases of this sort. It changed none of 31 barriers by over 0.03 eV, and 2 more had a value in only one of the searches. Rearranged structures are only met by chance, and it met one over 0.1 eV below the usual search's lowest in 1 of those cases. In one its lowest site was 1.6 eV (20%) higher.", "In 15 random cases on flat metals, two more layers with a finer k-mesh and more vacuum changed barriers by a mean of 0.01 eV (2% of their mean size) and at most 0.03 eV, and adsorption energies by a mean of 0.04 eV (1% or less of their mean size) and at most 0.14 eV. In 1 case the larger cell gave no barrier. In one more the two cells' lowest sites were unlike structures, 2.8 eV apart.", "In 11 random cases on flat metals, a wider cell changed barriers by a mean of 0.01 eV (3% of their mean size) and at most 0.07 eV, and adsorption energies by a mean of 0.04 eV (1% of their mean size) and at most 0.11 eV. In one more the two cells' lowest sites were unlike structures, 1.1 eV apart."], "meanings": "An adsorption energy is from the clean slab and the free atom, and is negative where the atom binds. A barrier for hopping is the highest saddle on the lowest route that was found from the adatom's lowest site to a copy of it, less that site's energy. A structure counts as rearranged, and not as a site, if an atom of the slab has left its place, or if the adatom lies over 2 Å below where it would touch the slab from above (by covalent radii).", "doubts": ["Some of these results are doubtful; see the notes after them."], "energies_eV": {"barrier for hopping, in the easiest direction": {"r²SCAN+rVV10": 0.149, "PBEsol": 0.203, "RPBE": 0.237}, "adsorption energy": {"r²SCAN+rVV10": -4.276, "PBEsol": -4.681, "RPBE": -3.678}}, "agreement_between_methods": ["The barrier for hopping spans 0.088 eV among these 3 methods, or 45% of their mean size.", "The adsorption energy spans 1.003 eV among these 3 methods, or 24% of their mean size.", "They agree on the sign of each energy that more than one of them gives."], "rates_per_second": {"about": "At 25, 100, 250 and 400 °C, for crossing one copy of that saddle from the site that its barrier counts from, by transition-state theory with no tunnelling or recrossing. Every method takes r²SCAN+rVV10's prefactors, which treat the adatom alone, on a held slab, as a quantum harmonic oscillator. The prefactors haven't been checked against measurements, and an error of 0.1 eV in a barrier changes a rate 49-fold at 25 °C and 5.6-fold at 400 °C.", "hopping, in the easiest direction": {"prefactor": "2.3e12, 2.3e12, 2.3e12, 2.3e12 (from vibrations of 2.5, 2.5 and 3.8 THz at the site, and 3.2 and 3.3 THz across the saddle)", "note": "The barrier is under 3 kT from 400 °C in r²SCAN+rVV10. The motion is then no longer by separate hops, and the rate is only a scale.", "r²SCAN+rVV10": "6.9e9, 2.2e10, 8.3e10, 1.7e11", "PBEsol": "8.5e8, 4.1e9, 2.5e10, 6.9e10", "RPBE": "2.3e8, 1.4e9, 1.2e10, 3.8e10", "fastest_over_slowest": "31, 15, 7, 4.6"}}, "routes_in_r²SCAN+rVV10": {"barrier for hopping, in the easiest direction": "Routes of this height span the whole plane. On the corrected potential one of them has 2 moves, of 1.7 and 1.7 Å, and advances by (-3.3, 0.0) Å."}, "sites_and_saddles_in_r²SCAN+rVV10": {"lowest site": {"place": "a fourfold hollow", "nearest_neighbours_A": "1 Nb at 3.05, 3 Nb at 3.06, 1 Nb at 3.42", "height_over_the_clean_slab's_outermost_atom_A": 2.01, "most_displaced_atom_of_the_slab": "Nb, by 0.06 Å", "adatom's_Bader_charge_e": 0.8, "adatom's_Hirshfeld_moment_muB": 0.57, "cell's_moment_muB": 2.36, "change_in_the_work_function_eV": -0.21, "atoms_around_the_adatom_A": "Y 0.00 0.00 0.00; Nb -1.66 -1.66 -1.96; Nb 1.66 -1.66 -1.95; Nb 1.66 1.66 -1.95; Nb -1.65 1.67 -1.96; Nb 0.00 0.00 -3.42"}, "saddle of the hop": {"energy_over_the_lowest_site_eV": 0.149, "place": "0.6 Å from a bridge", "nearest_neighbours_A": "2 Nb at 2.80, 1 Nb at 3.30", "height_over_the_clean_slab's_outermost_atom_A": 1.77, "most_displaced_atom_of_the_slab": "Nb, by 0.54 Å", "adatom's_Bader_charge_e": 0.96, "adatom's_Hirshfeld_moment_muB": 0.13, "cell's_moment_muB": 1.45, "change_in_the_work_function_eV": -0.11, "adatom's_rough_share_of_the_motion_along_the_path": 0.67, "atoms_around_the_adatom_A": "Y 0.00 0.00 0.00; Nb 2.17 -0.57 -1.67; Nb -2.17 -0.57 -1.67; Nb 0.00 0.97 -3.16; Nb -1.61 2.48 -1.69; Nb 1.61 2.48 -1.69; Nb 0.00 -2.14 -3.09"}, "other site 1": {"energy_over_the_lowest_site_eV": 0.045, "place": "a bridge", "nearest_neighbours_A": "2 Nb at 2.68", "height_over_the_clean_slab's_outermost_atom_A": 1.59, "most_displaced_atom_of_the_slab": "Nb, by 0.66 Å", "adatom's_Bader_charge_e": 0.95, "adatom's_Hirshfeld_moment_muB": 0.01, "cell's_moment_muB": 0.32, "change_in_the_work_function_eV": -0.04, "atoms_around_the_adatom_A": "Y 0.00 0.00 0.00; Nb -2.28 0.00 -1.40; Nb 2.28 0.00 -1.40; Nb 0.00 1.54 -2.92; Nb 0.00 -1.55 -2.92; Nb 1.64 3.09 -1.54; Nb -1.64 3.09 -1.54; Nb -1.64 -3.09 -1.54; Nb 1.64 -3.09 -1.54"}}, "clean_surface": {"work_function_eV": {"r²SCAN+rVV10": 3.64, "PBEsol": 3.66, "RPBE": 3.39}, "top_layer's_d_band_centre_from_the_Fermi_level_eV": {"r²SCAN+rVV10": {"Nb": 0.66}}}, "free_atom": {"moment_muB": {"r²SCAN+rVV10": 1.0, "PBEsol": 1.0, "RPBE": 1.0}}, "notes_on_the_results": {"doubts": ["For the lowest site, saddle of the hop and other site 1, the program warned in r²SCAN+rVV10 that it couldn't confirm the electronic state as the lowest."]}, "run_times": ["r²SCAN+rVV10 relaxation of a bulk metal in the DFT code (1 atoms): 10 s on 8 vCPUs (AMD EPYC).", "r²SCAN+rVV10 relaxation of a clean slab (96 atoms): 1,505 s on 16 vCPUs (AMD EPYC).", "search for sites and paths on the learned potential PET-MAD-S v1.6.0 (97 atoms): 282 s on 8 vCPUs (Intel Xeon).", "r²SCAN+rVV10 single points that steer the search in the DFT code, 5 runs (97 atoms): 28 to 67 s each on one H100.", "search for sites and paths on the learned potential PET-OMAD-S v1.0.0, corrected to the DFT points so far, 4 runs (97 atoms): 133 to 539 s each on 8 vCPUs (AMD EPYC, Intel Xeon).", "r²SCAN+rVV10 points that settle a minimum, and its search for lower states, in the DFT code, 2 runs (97 atoms): 161 to 163 s each on one H100.", "r²SCAN+rVV10 points that settle a saddle, and its search for lower states, in the DFT code (97 atoms): 173 s on one H100.", "r²SCAN+rVV10 single point of a clean slab, with the search for lower states, in the DFT code (96 atoms): 2,869 s on 16 vCPUs (Intel Xeon).", "r²SCAN+rVV10 states of a free atom in the DFT code (1 atoms): 132 s on 8 vCPUs (Intel Xeon).", "r²SCAN+rVV10 single points for the adatom's vibrations in the DFT code, 2 runs (97 atoms): 74 to 86 s each on one H100.", "PBEsol relaxation of a bulk metal in the DFT code (1 atoms): 8 s on 8 vCPUs (AMD EPYC).", "PBEsol relaxation of a clean slab, 2 runs (96 atoms): 76 to 498 s each on 16 vCPUs (Intel Xeon).", "PBEsol single point of a clean slab, with the search for lower states, in the DFT code (96 atoms): 527 s on 16 vCPUs (Intel Xeon).", "PBEsol states of a free atom in the DFT code (1 atoms): 35 s on 8 vCPUs (Intel Xeon).", "PBEsol points that settle a minimum, and its search for lower states, in the DFT code, 2 runs (97 atoms): 36 to 64 s each on one H100.", "PBEsol points that settle a saddle, and its search for lower states, in the DFT code (97 atoms): 80 s on one H100.", "RPBE relaxation of a bulk metal in the DFT code (1 atoms): 8 s on 8 vCPUs (AMD EPYC).", "RPBE relaxation of a clean slab, 2 runs (96 atoms): 34 to 669 s each on 16 vCPUs (AMD EPYC).", "RPBE single point of a clean slab, with the search for lower states, in the DFT code (96 atoms): 440 s on 16 vCPUs (AMD EPYC).", "RPBE states of a free atom in the DFT code (1 atoms): 20 s on 8 vCPUs (AMD EPYC).", "RPBE points that settle a minimum, and its search for lower states, in the DFT code, 2 runs (97 atoms): 44 to 57 s each on one H100.", "RPBE points that settle a saddle, and its search for lower states, in the DFT code (97 atoms): 112 s on one H100."]}